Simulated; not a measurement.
{"formula": "Hf6N5", "space_group": "C2/m", "property": "optical response and colour of a metal", "method": {"name": "r²SCAN", "program": "dft", "known_error": "In our tests on 21 metals, its reflectance near 633 nm missed the measured one by 4 percentage points in the median, but by 19 to 28 in copper, TiN and AuAl₂, and in an earlier test by 38 in VN."}, "notes": ["The spectrum is that of independent particles, without local fields or spin–orbit coupling. The free electrons' damping isn't calculated, but taken as 0.1 eV. The transitions between bands are smeared by 0.1 eV, and their lifetimes, which would smooth peaks and dips, are left out.", "A reflectance is a flat surface's at normal incidence, and the colour is that of its mirror reflection in daylight. They and ε are means over polarisations. The film is free-standing and has that mean ε, and the sunlight is AM1.5G. The sphere is far smaller than the wavelength, and a value for a range is a mean over photon energy.", "The lowest plasmon is taken as the first energy at which ε₁ rises through zero with an ε₂ under 2, or under 5 if that zero is sharp. The strongest peak of energy loss can lie far higher. Over 8 eV ε₁ often grazes zero, so the plasmon can be many eV wide, and another zero could have counted. Its energy hasn't been tested against measurement."], "values": {"unscreened_plasma_energy_of_free_electrons_eV": 4.05, "least_unscreened_plasma_energy_over_polarisations_eV": 3.54, "polarisation_of_plasmon_and_onset": "in the direction in which the crystal conducts best", "lowest_plasmon_eV": 19.2, "interband_onset_eV": null, "reflectance_percent": {"450 nm": 64, "550 nm": 68, "633 nm": 66, "650 nm": 66}, "permittivity_at_633_nm": {"ε1": -10, "ε2": 27}, "interband_ε2": {"0.5 eV": 57, "0.75 eV": 45, "1 eV": 36, "1.25 eV": 37, "1.5 eV": 35, "2 eV": 26, "3 eV": 7.5, "5 eV": 3.8}, "plasmonic_quality_−ε1/ε2_at_633_nm": 0.38, "colour_CIELAB": {"L*": 86, "a*": -2, "b*": 3, "C*": 4}, "sunlight_absorbed_by_an_opaque_piece_percent": 35, "daylight_through_a_10_nm_film_percent": 19, "width_of_hyperbolic_range_eV": 0.0, "absorption_of_a_small_sphere_in_water_um2_per_um3": {"400 to 700 nm": 18, "700 to 1350 nm": 4.1}, "mean_interband_ε2_from_800_to_2500_nm": 41}, "structure": {"cell": {"a": 5.546, "b": 9.589, "c": 5.539, "beta": 109.67}, "sites": [["Hf", "4i", 0.2456, 0, 0.7535], ["Hf", "8j", 0.2481, 0.1703, 0.2484], ["N", "2a", 0, 0, 0], ["N", "4g", 0, 0.332, 0], ["N", "4h", 0, 0.1642, 0.5]], "relaxed_in": "r²SCAN", "starting_structure": "a calculated one, made by putting other elements into a structure from the Materials Project or the Crystallography Open Database and relaxing it with the learned potential PET-OMat"}, "ground_state": {"method": "r²SCAN", "program": "dft", "energy_above_hull_meV_per_atom": 39, "magnetic_order": "none"}, "notes_on_the_results": {"notes": ["The free electrons' plasma energy is 4.05 eV (4.3 nearly perpendicular to the bc plane, 4.3 along b and 3.5 at 5° from c). The plasmon is given for light polarised in the direction in which the crystal conducts best. That polarisation's ε₁ first rises through zero at 0.99 eV, but with an ε₂ of 35 that is too damped to count as a plasmon. The lowest zero that is sharp, or has little loss, is the plasmon at 19.20 eV.", "For light polarised in the direction in which the crystal conducts best, the ε₂ of the transitions between bands is already over 1 at 0.3 eV, the lowest energy that is looked at, so no onset is given. A clear window, in which it stays under 1 just above the plasmon, is looked for only where the plasmon lies under 5 eV.", "At 633 nm, depending on the polarisation, the reflectance runs from 62 to 70%, a contrast of 8 points.", "Between 0.5 and 5 eV, a small sphere of it in water absorbs with its most prominent peak at 3.55 eV, where its cross-section for each volume is 72 μm² per μm³ and ε is −2.3 + 4.3i for the polarisation that absorbs most. The sphere's plasmon needs ε₁ near −3.5 and a small ε₂.", "From 0.79 eV to 1.58 eV, ε₁ is negative for one polarisation and positive for another, and that is the widest of several such stretches. But to count as hyperbolic it has to be larger in size than ε₂ in both, and no such range is 0.05 eV wide. Within that stretch it comes nearest at 1.02 eV, where ε is −7.9 + 40i along b and 7.5 + 36i at 53° from c."]}, "run_times": {"this_property": ["r²SCAN single point with independent-particle optics (11 atoms, 8×8×8 k-mesh, 75 empty bands): 28 min on 16 vCPUs (AMD EPYC)."]}}